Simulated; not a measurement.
{"formula": "NbSn2", "space_group": "Fddd", "property": "phonon-limited electrical resistivity", "method": {"name": "Harmonic phonons and their coupling to the electrons by linear response in r²SCAN, without spin–orbit coupling, and then the Boltzmann equation, whose result our own script scales to the converged plasma energy", "program": "dft", "known_error": "In our tests it gave 0.35 to 1.6 times the measured resistivities of 37 compounds, and typically 0.85 times."}, "notes": ["The mesh of phonons stands for a supercell 13 Å wide. The electrons' smearing of 0.4 eV, with which the phonons were calculated, can hide a weak charge-density wave.", "The resistivity that is given without an axis is the inverse of the conductivity's mean over directions, the mean free path is a mean too, and the plasma energy a root mean square.", "In our tests on 20 superconductors, λ in r²SCAN was typically 1.5 times the value inferred from experiment."], "caution": "Some of these results are doubtful; see the notes after them.", "structure": {"origin_choice": 2, "cell": {"a": 5.701, "b": 9.873, "c": 19.209}, "sites": [["Nb", "16g", 0.125, 0.125, 0.2523], ["Sn", "16f", 0.125, 0.2932, 0.125], ["Sn", "16g", 0.125, 0.125, 0.5422]], "relaxed_in": "r²SCAN", "starting_structure": "a measured one from the Crystallography Open Database"}, "values": {"resistivity_300K_microohm_cm": 130, "resistivity_by_axis_300K_microohm_cm": {"a": 130, "b": 110, "c": 170}, "resistivity_rise_300K_percent_per_K": 0.34, "resistivity_77K_microohm_cm": 30, "resistivity_of_8nm_wire_along_best_of_three_axes_300K_microohm_cm": 130, "current_weighted_mean_free_path_300K_nm": 2.3, "drude_lifetime_300K_fs": 3.5, "electronic_thermal_conductivity_by_wiedemann_franz_300K_W_per_m_K": 5.6, "plasma_energy_eV": 3.3, "plasma_energy_by_axis_eV": {"a": 3.2, "b": 3.6, "c": 2.9}, "root_mean_square_fermi_speed_1e6_m_per_s": 0.42, "states_of_both_spins_at_fermi_level_per_eV_per_atom": 0.52, "electron_phonon_coupling_lambda": 1.37, "transport_electron_phonon_coupling": 1.44, "phonon_energy_below_which_half_of_the_transport_coupling_lies_meV": 4.6, "phonon_energy_below_which_half_of_the_resistivity_at_77K_lies_meV": 4.3}, "ground_state": {"method": "r²SCAN", "program": "dft", "energy_above_hull_meV_per_atom": 0, "magnetic_order": "none"}, "notes_on_the_results": {"notes": ["In μΩ cm, the resistivity is 1207 times the transport coupling, λ_tr, over the square of the plasma energy in eV, times 0.99 for how fully 300 K excites the phonons, and times 0.81 for the rest: the current favours the states that scatter least, and the bands change within kT of the Fermi level. The rise with temperature and the value at 77 K are by Ziman's formula, which at 77 K lay 10 to 80% above the full Boltzmann equation in our tests.", "The mean free path is so short that a real crystal's resistivity would begin to saturate, below the value given. The wire is a square one along b, the best of three directions at right angles, whose walls scatter every electron diffusely. Wires in other directions may differ: in our two tests on cubic metals, they gave up to 7% more in NiAl, and about twice as much in ReO₃.", "The mean free path isn't scaled to the converged plasma energy, and its convergence with the mesh for the Fermi surface wasn't checked. With an eighth of the points on the mesh for the Fermi surface, the resistivity comes out 4% lower, and changes by up to 6% along single directions, and the wire's differs by 13%. That is usually mostly the coarser mesh's own error, and no error bar. The full mesh's density of states is within 3% of the converged one. The phonons' own mesh wasn't refined. The phonons were calculated directly at none of the wavevectors that would double the primitive cell, so an instability there could be missed.", "Its λ is over 1.3, and one so large is often overstated. In our test, three compounds with one got about two to four times the λ that measurements give. The resistivity rises with λ.", "The remaining notes are on the crystal's structure and ground state.", "Only estimates put some other structures of this formula higher, so one may still be lower. They rest on stored DFT results in the DFT code's r²SCAN+rVV10, shifted by a fit to the scale of the DFT code's r²SCAN. Only the shift depends on structures that a learned potential relaxed."]}, "run_times": {"this_property": ["r²SCAN single point (12 atoms, 32 k-points): 6 s on 4 vCPUs (AMD EPYC).", "r²SCAN single point (12 atoms, 324 k-points): 12 s on 16 vCPUs (AMD EPYC).", "r²SCAN relaxation (12 atoms, 189 k-points, 4 steps): 20 s on 16 vCPUs (AMD EPYC).", "r²SCAN DFPT electron–phonon coupling with its ground state, Boltzmann resistivity and Eliashberg equations (12 atoms, 243 k-points, 9-point q-mesh, 4,608-point fine k- and q-mesh): 3.5 h on 60 vCPUs (Intel Xeon).", "Together these used 209 vCPU-hours."]}}